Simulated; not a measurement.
{"formula": "LaFe4Sb12", "space_group": "Im-3", "property": "relaxed structure and ground state", "method": {"name": "rev-vdW-DF2", "program": "VASP 6.6.1", "in_general": "The crystal is relaxed with density functional theory in VASP, a plane-wave PAW code, using rev-vdW-DF2, a nonlocal van der Waals functional, with spin. DFT starts from a learned potential's guess (PET-MAD or PET-OMat) where that lies near the starting structure, and from the starting structure too where the guess goes far. A few collinear magnetic orders are tried wherever a moment survives, and the relaxation keeps the starting symmetry unless such an order lowers it. All this is at 0 K, for perfectly ordered crystals, without zero-point energy, spin–orbit coupling or a Hubbard U. VASP gives the energies, forces and stresses, and our own optimiser moves the atoms and the cell, with the stress corrected for the finite cutoff.", "caveats": ["This functional's exchange is a GGA's, which makes a magnetic insulator's gap far too narrow, or closes it. In our test rev-vdW-DF2 gave NiCl₂ 1.0 eV, where HSE06 gave 4.2."]}, "notes": ["This functional's exchange is a GGA's, which makes a magnetic insulator's gap far too narrow, or closes it. In our test rev-vdW-DF2 gave NiCl₂ 1.0 eV, where HSE06 gave 4.2."], "values": {"volume_Å3_per_atom": 22.51, "density_g_per_cm3": 7.91, "formation_energy_eV_per_atom": -0.23, "band_gap_eV": 0.0, "magnetic_order": "ferromagnetic", "net_spin_moment_μB_per_formula_unit": 0.92, "largest_atomic_spin_moment_μB": 0.29}, "structure": {"cell": {"a": 9.148}, "sites": [["La", "2a", 0, 0, 0], ["Fe", "8c", 0.25, 0.25, 0.25], ["Sb", "24g", 0, 0.1627, 0.3352]], "relaxed_in": "rev-vdW-DF2", "starting_structure": "a calculated one from the Materials Project", "before_relaxation": {"space_group": "Im-3", "cell": {"a": 9.139}, "sites": [["La", "2a", 0, 0, 0], ["Fe", "8c", 0.25, 0.25, 0.25], ["Sb", "24g", 0, 0.1626, 0.3357]]}}, "notes_on_the_results": {"notes": ["Relaxed LaFe₄Sb₁₂: space group Im-3, 17 atoms in the primitive cell, 22.51 Å³ per atom, 7.91 g/cm³", "Neighbours: La has 12 Sb at 3.41 Å [distorted icosahedron]. Fe has 6 Sb at 2.54 Å [octahedron, angles 85 to 95°]. Sb has 2 Fe at 2.54 Å (128° apart), 2 Sb at 2.98 and 3.02 Å and 1 La at 3.41 Å. The shortest La–Fe distance is 3.96 Å.", "Formation energy: −0.230 eV per atom, from double hcp La (space group P6_3/mmc), ferromagnetic bcc Fe (space group Im-3m) and rhombohedral Sb (space group R-3m).", "Magnetism: undecided, since the lowest states are too close to rank with confidence. One has opposed spins and no net moment, and the results here are for another, which is ferromagnetic, with a net moment of 0.92 μB per formula unit (μ₀M = 0.028 T). The moments within atomic spheres, whose radii are about 0.4 of each atom's shortest bond and so grow with it, are La −0.04, Fe 0.29 μB. DFT often gives a metal weak moments that the real one lacks, so these may not be real.", "This is the lowest state found from ten collinear starts. On the structure relaxed from parallel spins, rougher runs with fewer k-points give the states these energies in meV per Fe, by the share of Fe–Fe pairs that are opposed: parallel, 0; 1/3 at 4.57 Å, +3.6; no moments, +5.8. With the full k-points, and relaxed only where that promised a gain, the best other state lies 3.6 meV per Fe higher.", "Band gap (rev-vdW-DF2): none, so it is a metal. Its Fermi level lies about 0.3 eV below a gap of about 0.4 eV, with 1 hole between them for every 17 atoms. The spin polarisation at the Fermi level, averaged over about 0.1 eV, is 89%, in favour of the minority spin."]}, "run_times": {"this_calculation": ["VASP, rev-vdW-DF2 single point, 17 runs: from 1.8 min (17 atoms, 3×3×3 k-mesh, spin-polarised, light settings) to 2.2 h (34 atoms, 32 k-points, spin-polarised, light settings) on 32 vCPUs, summing to 7.4 h.", "The learned potential PET-OMat, finite-difference Hessian to precondition DFT's relaxation, 4 runs: from 8 s (34 atoms) to 12 s (17 atoms) on 4 vCPUs (AMD EPYC), summing to 39 s.", "VASP, rev-vdW-DF2 relaxation, 3 runs (spin-polarised): from 10 min (17 atoms, 4×4×4 k-mesh, 3 steps) to 5.0 h (34 atoms, 32 k-points, 12 steps) on 32 vCPUs (AMD EPYC), summing to 10 h.", "VASP, rev-vdW-DF2 relaxation, unfinished (34 atoms, 32 k-points, spin-polarised): 5.0 h on 32 vCPUs (AMD EPYC).", "VASP, rev-vdW-DF2 single point, unfinished (34 atoms, 54 k-points, spin-polarised): 10 h on 32 vCPUs (AMD EPYC).", "VASP, rev-vdW-DF2 single point with band energies (17 atoms, 108 k-points, bands at 40 k-points, spin-polarised): 23 min on 32 vCPUs (AMD EPYC).", "Together these used 1052 vCPU-hours."]}}